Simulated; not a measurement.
{"formula": "SrCaNi", "space_group": "P2_1/m", "property": "magnetic ground state among collinear orders", "method": {"name": "r²SCAN+rVV10", "program": "dft", "known_error": "On metals of V to Ni other than oxides and halides in our tests, it told rightly whether a magnet has a net moment or is an antiferromagnet in 82 of 96, made strong magnets' net moments 14% too large on average, and gave moments to 13 of 22 that have no magnetic order. Its competing phases and elements may have used one too. Put on one zero, their energies agreed within 0.13 meV per atom in nine of ten, but about one magnetic run in fifty ended in another state."}, "notes": ["The moments are spins alone, and a site's is that within a sphere whose radius is about 0.4 of its atom's shortest bond.", "Plain r²SCAN's moments in the antiferromagnetic metals that we tested were about right where the measured ones are large, but 1 to 2 μB too high where those are about 2 μB or less. Plain r²SCAN also gives moments, small or large, to many metals that have no magnetic order."], "caution": "Some of these results are doubtful; see the notes after them.", "values": {"magnetic_order": "antiferromagnetic", "kind_of_order_is_decided_in_this_method": true, "net_moment_μB_per_formula_unit": 0.0, "site_moments_μB": {"Ni": [0.21, -0.21]}, "list_of_orders": [{"order": "the ground state's order (spins opposed in all of the Ni–Ni pairs at 5.24 Å and all at 8.05 Å)", "energy_meV_per_magnetic_atom": -6.2}, {"order": "spins opposed in all of the Ni–Ni pairs at 5.24 Å and none at 8.05 Å", "energy_meV_per_magnetic_atom": -4.7}, {"order": "parallel spins", "energy_meV_per_magnetic_atom": -1.3}, {"order": "no moments", "energy_meV_per_magnetic_atom": 0}]}, "structure": {"cell": {"a": 5.901, "b": 4.094, "c": 8.075, "beta": 100.32}, "sites": [["Sr", "2e", 0.205, 0.25, 0.325], ["Ca", "2e", 0.3275, 0.25, 0.851], ["Ni", "2e", 0.9034, 0.25, 0.975]], "relaxed_in": "r²SCAN+rVV10", "starting_structure": "a calculated one from the Alexandria database"}, "ground_state": {"method": "r²SCAN+rVV10", "program": "dft", "energy_above_hull_meV_per_atom": 44}, "notes_on_the_results": {"notes": ["By their coarse meshes of k-points, the list's energies can be several meV off.", "Spins are parallel out to 4.09 Å, and opposed in all of the Ni–Ni pairs at 5.26 Å and in all at 5.90 Å. The spins form (101) layers 1.1 to 3.3 Å apart, two up and two down. Only some starts reach its moments, and DFT often gives such a metal moments that the real one lacks, so this one's may not be real.", "This is the lowest state found from 14 collinear starts. The list's distances and energies, per Ni, are from rougher runs with fewer k-points, on the structure relaxed from parallel spins. With the two compared states relaxed and with the full k-points, this state lies 6.3 meV per Ni below the state without moments."]}}